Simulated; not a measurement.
{"formula": "YMgAlSe4", "space_group": "Imma", "property": "Bader charges", "method": {"name": "r²SCAN+rVV10, with Bader's analysis of the density", "program": "our DFT code", "known_error": "In our tests on over 100 crystals, our DFT code's and VASP's mean charges of an element differed by 0.01 e in the median, and by about 0.3 e at most, in perchlorates, where our DFT code's match a calculation with all the electrons."}, "notes": ["Sites are numbered by element in the order of the structure's list, and are given only where an element's atoms differ by 0.05 e or more.", "A Bader charge is not an oxidation state: in a salt it's usually smaller, and in an alloy it also counts how the atoms share the space.", "Our own script averages the atoms' charges, and gives any maximum of the density on a bond between two like atoms of a non-metal or metalloid to those atoms."], "caution": "The crystal's structure or ground state is in some doubt; see the notes after the results.", "structure": {"cell": {"a": 7.867, "b": 7.874, "c": 11.121}, "sites": [["Y", "4c", 0.25, 0.25, 0.25], ["Mg", "4a", 0, 0, 0], ["Al", "4e", 0, 0.25, 0.619], ["Se", "8h", 0, 0.0065, 0.7524], ["Se", "8i", 0.2408, 0.25, 0.9963]], "relaxed_in": "r²SCAN+rVV10", "starting_structure": "a calculated one from the Alexandria database"}, "values": {"mean_charges_e": {"Y": 1.96, "Mg": 1.68, "Al": 2.23, "Se": -1.47}, "charges_of_unlike_sites_e": {"Se1": -1.44, "Se2": -1.5}, "mean_basin_volumes_Å3": {"Y": 14.7, "Mg": 6.1, "Al": 6.7, "Se": 36.2}}, "ground_state": {"method": "r²SCAN+rVV10", "program": "our DFT code", "energy_above_hull_meV_per_atom": 58, "magnetic_order": "none"}, "notes_on_the_results": {"notes": ["The remaining notes are on the crystal's structure and ground state.", "At its size, the gap in r²SCAN+rVV10 is typically 20 to 40% too narrow, by our tests, and can be under half the real one."]}, "run_times": {"this_property": ["Our DFT code, r²SCAN+rVV10 single point with Bader charges (14 atoms, 5×5×5 k-mesh): 32 s on 4 vCPUs (AMD EPYC)."]}}